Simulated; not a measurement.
{"formula": "CsDyZnTe3", "space_group": "Cmcm", "property": "the f ion's valence, multiplet and levels, and the gap that they leave", "method": {"name": "the Hubbard-I limit, starting from the crystal as relaxed in r²SCAN+rVV10", "program": "Elk 10.2.4; Quantum ESPRESSO 7.5 for the free ion's tabulated level and orbital", "run_in": "PBEsol", "as_run": ["Hubbard-I limit, from all-electron PBEsol without spin in Elk, with Dy's 4f electrons held in its core. The model omits their mixing with the bands, and their crystal field. The count is changed on every Dy at once, so a dilute one's levels may differ."], "by_quantity": ["effective moment of the f ion: the free ion's multiplets, at 300 K", "position of the lowest empty 4f level, valence of the f ion: Hubbard-I limit"], "in_general": "All-electron PBEsol holds the f electrons in the core. Half an electron more or fewer gives the energy to gain or lose one. The free ion's multiplets are added, scaled to the lanthanides' measured spectra and ionisation energies (NIST). Mixing, crystal field and relaxation are left out. The loss energy is within 0.4 eV of EuO's and Ce₂O₃'s measured gaps, the gain energy 1 eV under Eu₂O₃'s (arXiv:1203.6771, cond-mat/0503667). Elk gives the crystal's levels, Quantum ESPRESSO the free ion's level and orbital, and TRIQS its multiplets. Our own scripts integrate the orbital's repulsion, add these up and choose the valence.", "caveats": ["PBEsol puts the filled bands too high.", "The f level, and any gap that it sets, moves by about 0.3 eV with the size of the sphere in which the f electrons are held.", "Our PAW files hold the 4f electrons of Dy in the core, as those of a trivalent ion, so its 4f moments and levels are left out unless a method treats that shell by name."]}, "notes": ["Hubbard-I limit, from all-electron PBEsol without spin in Elk, with Dy's 4f electrons held in its core. The model omits their mixing with the bands, and their crystal field. The count is changed on every Dy at once, so a dilute one's levels may differ."], "structure": {"cell": {"a": 4.376, "b": 16.74, "c": 11.604}, "sites": [["Cs", "4c", 0, 0.2556, 0.25], ["Dy", "4a", 0, 0, 0], ["Zn", "4c", 0, 0.5402, 0.25], ["Te", "4c", 0, 0.9419, 0.25], ["Te", "8f", 0, 0.377, 0.557]], "relaxed_in": "r²SCAN+rVV10", "starting_structure": "a measured one from the Crystallography Open Database"}, "values": {"f_ion's_valence_in_the_Hubbard-I_limit": 3, "energy_to_lift_an_f_electron_into_the_empty_bands_in_the_Hubbard-I_limit_in_eV": 5.6, "energy_to_bring_an_electron_from_the_filled_bands_into_the_f_shell_in_the_Hubbard-I_limit_in_eV": 2.6, "gap_in_the_Hubbard-I_limit_where_it_is_zero_or_a_4f_level_sets_it_in_eV": null, "PBEsol_gap_of_the_bands_other_than_f_at_the_valence_in_the_Hubbard-I_limit_in_eV": 1.2, "free_f_ion's_effective_moment_at_300_K_in_μB": 10.6}, "notes_on_the_results": {"notes": ["Dy is trivalent here, with nine 4f electrons. For each Dy, it would cost 5.6 eV to lift one into the empty bands and 2.6 eV to bring one in from the filled bands.", "With trivalent Dy, the other bands have a gap of 1.2 eV, which PBEsol usually makes 1 to 2 eV too small. PBEsol puts the filled bands too high. With Eu³⁺ filling the cells of 15 hosts, the cost of gaining an electron came out 0.2 to 2 eV under the peak of its charge-transfer absorption in them (Dorenbos, J. Mater. Chem. C 11, 8129, 2023), and least so beside Ti, V or S. The 4f levels lie outside that gap, though they may lie just inside the true one.", "Before rounding, the two costs add up to 8.1 eV. Of that, 1.2 eV is the bands' gap, and −0.7 eV comes from Hund's rules and spin–orbit coupling. The other 7.7 eV is mostly the screened repulsion U between evenly spread 4f electrons, and partly the Fermi level's shift as the other bands fill or empty.", "The free ion's ground multiplet is ⁶H15/2, with g = 1.32 and a saturated moment of 9.9 μB, and the next lies 439 meV higher. Its effective moment at 300 K is 10.6 μB.", "Leaving the ion in an excited multiplet gives further strong peaks, which cost up to 5.1 eV more in photoemission (3.2 for the strongest peak), and up to 2.7 eV more in inverse photoemission."]}, "run_times": {"this_calculation": ["Elk, PBEsol all-electron ground state with f electrons in the core, 3 runs (12 atoms): 3.0 to 3.9 min each on 16 vCPUs, summing to 10 min."]}}